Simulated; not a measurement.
{"formula": "C3H5N5O2", "space_group": "C2/c", "property": "relaxed structure and formation energy", "method": {"name": "r²SCAN+rVV10", "program": "dft", "known_error": "On molecular and organic crystals with hydrogen in our tests, none with a Hubbard U, it put 14 formation energies 0.1 eV per atom below their measured enthalpies, and made volumes 5% too small, on average. Its competing phases and elements may have used any of our builds. Put on one zero, their energies agreed within 0.13 meV per atom in nine of ten, but about one magnetic run in fifty ended in another state."}, "notes": ["The hull is built from a list of measured and predicted phases of these elements, in the same method. Most of those were relaxed by a learned potential and then loosely by DFT, which in a few left the potential's cell as it was.", "The formation energy leaves out zero-point energy, which matters with so much hydrogen, and in our tests those of compounds rich in N–H bonds lay 0.06 to 0.19 eV per atom below their measured enthalpies.", "The cohesive energy is relative to free atoms, and not to free molecules.", "An organic compound can lie far above the hull and still keep, since its bonds change only over high barriers.", "The groups are judged by their atoms' distances, and leave out bonds to metals.", "A label such as C1 counts that element's sites, in the structure's order.", "The formation energy is relative to graphite, H₂ molecules, O₂ molecules and N₂ molecules.", "In a crystal of molecules, the gap in r²SCAN+rVV10 was typically 35 to 45% narrower than by G₀W₀ in our tests."], "values": {"formation_energy_eV_per_atom": -0.272, "energy_above_hull_meV_per_atom": 235, "cohesive_energy_eV_per_atom": 4.57, "band_gap_eV": 3.52, "gap_is_direct": true, "least_direct_gap_eV": 3.52, "density_g_per_cm3": 1.73, "volume_Å3_per_atom": 9.17, "magnetic_order": "none", "covalent_groups_of_non_metals_per_formula_unit": {"C3H5N5O2": 1}, "dimensions_of_bonding": 0, "is_polar": false, "nearest_neighbours_Å": {"H–N": 1.01, "H–O": 1.04, "C–H": 1.09, "C–O": 1.21, "N–N": 1.3, "C–N": 1.34}, "neighbours": {"C1": "3 N (2 at 1.34 and 1 at 1.36 Å)", "C2": "2 O at 1.21 and 1.31 Å (126° apart) and 1 C at 1.52 Å", "C3": "2 H at 1.09 Å (108° apart), 1 N at 1.44 Å and 1 C at 1.52 Å (N–C–C 114°)", "H1": "1 N at 1.02 Å, facing 1 N at 2.02 Å (N–H···N 164°)", "H2": "1 N at 1.01 Å, facing 1 O at 2.24 Å (N–H···O 141°)", "H3": "1 O at 1.04 Å, facing 1 N at 1.56 Å (O–H···N 172°)", "H4 and H5": "1 C at 1.09 Å", "O1": "1 C at 1.21 Å", "O2": "1 H at 1.04 Å and 1 C at 1.31 Å", "N1": "2 H at 1.01 and 1.02 Å (118° apart) and 1 C at 1.34 Å", "N2 and N3": "1 N at 1.31 to 1.33 Å and 1 C at 1.34 to 1.36 Å (N–N–C 102 to 107°)", "N4": "2 N at 1.30 and 1.33 Å and 1 C at 1.44 Å", "N5": "2 N at 1.30 and 1.31 Å (106° apart)"}, "lowest_mixture_of_other_formulas": [{"formula": "NH4CH2O2N", "space_group": "Ibam", "share_of_atoms": 0.458, "formation_energy_eV_per_atom": -0.731, "structure_is_from": "the Materials Project"}, {"formula": "N2", "space_group": "P4_2/mnm", "share_of_atoms": 0.233, "formation_energy_eV_per_atom": -0.047, "structure_is_from": "the Materials Project"}, {"formula": "NH4HCO3", "space_group": "Pccn", "share_of_atoms": 0.167, "formation_energy_eV_per_atom": -0.965, "structure_is_from": "the Materials Project"}, {"formula": "C", "share_of_atoms": 0.142}], "energy_above_that_mixture_meV_per_atom": 235}, "measured": ["The calculation began from the structure of COD 2234568 (Zhang et al., Acta Crystallographica E, 2012, doi:10.1107/S1600536812014389).", "Measured: volume 10.10 Å³/atom (296 K, diffraction)."], "structure": {"cell": {"a": 18.918, "b": 3.853, "c": 15.124, "beta": 92.86}, "sites": [["C", "8f", 0.0833, 0.2275, 0.445], ["C", "8f", 0.1461, 0.2106, 0.7212], ["C", "8f", 0.1839, 0.3383, 0.6413], ["H", "8f", 0.0146, 0.3907, 0.0957], ["H", "8f", 0.0297, 0.1383, 0.3296], ["H", "8f", 0.1596, 0.1949, 0.8488], ["H", "8f", 0.1883, 0.3802, 0.1434], ["H", "8f", 0.2373, 0.2309, 0.6437], ["O", "8f", 0.0945, 0.0228, 0.7168], ["O", "8f", 0.1791, 0.3218, 0.7943], ["N", "8f", 0.0316, 0.2923, 0.3837], ["N", "8f", 0.0887, 0.3668, 0.5262], ["N", "8f", 0.1403, 0.0222, 0.4311], ["N", "8f", 0.1503, 0.2367, 0.5579], ["N", "8f", 0.1819, 0.0341, 0.5033]], "relaxed_in": "r²SCAN+rVV10", "before_relaxation": {"source": "a measured one from the Crystallography Open Database", "space_group": "C2/c", "cell": {"a": 18.381, "b": 4.443, "c": 14.846, "beta": 90.85}, "sites": [["C", "8f", 0.0823, 0.1965, 0.4543], ["C", "8f", 0.1484, 0.2176, 0.7294], ["C", "8f", 0.1835, 0.3493, 0.6477], ["H", "8f", 0.0064, 0.3566, 0.0962], ["H", "8f", 0.0264, 0.1191, 0.3464], ["H", "8f", 0.1626, 0.2356, 0.847], ["H", "8f", 0.1793, 0.4332, 0.1499], ["H", "8f", 0.2348, 0.299, 0.6487], ["O", "8f", 0.1012, 0.032, 0.7263], ["O", "8f", 0.1786, 0.3254, 0.8032], ["N", "8f", 0.0276, 0.2278, 0.3943], ["N", "8f", 0.0891, 0.3532, 0.5304], ["N", "8f", 0.1378, 0.0006, 0.4444], ["N", "8f", 0.1509, 0.2414, 0.5646], ["N", "8f", 0.181, 0.0342, 0.5159]]}}, "notes_on_the_results": {"notes": ["DFT reaches this structure both by itself and after a learned potential has taken the relaxation's first steps. No distortion of lower symmetry was looked for, except any that an order of spins or orbitals brings, so the crystal may be unstable against one.", "Its volume ends 9% smaller and its cell's b ends 13% shorter than in the measured structure from which it began. The calculation leaves out thermal and zero-point expansion.", "The strongest bonds, judged by their lengths, form separate C₃H₅O₂N₅ groups, and the shortest contact between those is H–N at 1.56 Å. Between atoms other than H it is O–N at 2.59 Å.", "Learned potentials relaxed some other structures of this formula and put them higher, and DFT didn't calculate them. The nearest are in space groups P-1 and P2_1/c, and are estimated to lie about 170 and 195 meV per atom higher.", "The relaxed crystal is itself among the listed phases, and the Materials Project or the COD lists a sample in its space group.", "No moments survive from a start with parallel spins.", "The band gap is direct, at the zone-boundary point k = (1, 0, 0). The valence bands are as high at a point near k = (0.56, 0.11, 0.11), to within 0.01 eV. Here k is in the reciprocal axes of the conventional cell."]}, "run_times": {"relaxation_and_ground_state": ["The learned potential PET-MAD, first guess at the structure, which DFT may not use (60 atoms): 42 s on 4 vCPUs (AMD EPYC).", "r²SCAN+rVV10 single point, 2 runs (60 atoms, 25 k-points, spin-polarised): 22 s each on 16 vCPUs (Intel Xeon).", "r²SCAN+rVV10 relaxation, 5 runs (60 atoms): from 14 s (20 k-points, 2 steps) to 1.7 min (25 k-points, 27 steps) on 16 vCPUs (Intel Xeon), summing to 3.3 min.", "r²SCAN+rVV10 single point with band energies, 3 runs (60 atoms, 20 k-points): from 18 s (bands at 15 k-points) to 66 s (bands at 75 k-points) on 16 vCPUs (Intel Xeon), summing to 1.7 min.", "Together these used 95 vCPU-minutes."]}}